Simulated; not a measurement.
{"formula": "Pb4FeSb6S14", "space_group": "P2_1/c", "property": "effective masses", "method": {"name": "r²SCAN without spin–orbit coupling or phonons, as the bare bands' conductivity masses, averaged over each edge's carriers at 300 K", "program": "The DFT code and BoltzTraP2 26.3.1", "known_error": "We have no test on magnets or on bands as narrow as its holes', whose masses depend strongly on the functional, and whose real carriers often hop as small polarons."}, "notes": ["A carrier's mass is the harmonic mean over directions.", "The distance to the next band is the least at one k-point, among the states within 0.1 eV of the edge.", "Spin–orbit coupling on its heavy atoms can change the masses markedly.", "The moments are held in their order, which a real crystal may have lost at 300 K. Another order, even of nearly the same energy, can halve or double a heavy mass.", "Values are capped at 50 mₑ. A heavier mass is only rough, and the interpolation's noise can make it far too light.", "Coordinates of k are in the reciprocal axes of the conventional cell.", "The remaining notes are on the crystal's structure and ground state.", "r²SCAN's large moments can open a gap in a chalcogenide or pnictide of Fe, Co or Ni that is really a metal, as FeSe is, though a real gap may also be over twice as wide.", "r²SCAN can choose the wrong magnetic order, or give one to a crystal that really has none."], "caution": "Some of these results are doubtful; see the notes after them.", "values": {"electron_mass_mₑ": 0.7, "electron_masses_by_direction_mₑ": {"along a": 0.26, "along b": 2.5, "normal to the ab plane": 8.7}, "electron_density_of_states_mass_mₑ": 1.2, "effective_density_of_conduction_states_at_300_K_per_cm3": 3.2e+19, "conduction_bottom_at": "Γ", "distance_to_the_next_conduction_band_of_its_spin_eV": 0.0, "hole_mass_mₑ": 11, "hole_masses_by_direction_mₑ": {"along a": 3.8, "normal to the ab plane": "over 50", "along b": "over 50"}, "hole_density_of_states_mass_mₑ": 7.8, "effective_density_of_valence_states_at_300_K_per_cm3": 5.5e+20, "valence_top_at": "near k = (0.28, 0.08, −0.17)", "distance_to_the_next_valence_band_of_its_spin_eV": 0.53}, "structure": {"cell": {"a": 4.095, "b": 19.409, "c": 15.75, "beta": 92.14}, "sites": [["Pb", "4e", 0.0403, 0.1387, 0.1792], ["Pb", "4e", 0.0717, 0.2438, 0.4207], ["Fe", "2a", 0, 0, 0], ["Sb", "4e", 0.3544, 0.6611, 0.8751], ["Sb", "4e", 0.3591, 0.5548, 0.1052], ["Sb", "4e", 0.3918, 0.0579, 0.8172], ["S", "4e", 0.0133, 0.6017, 0.5831], ["S", "4e", 0.0303, 0.0083, 0.2844], ["S", "4e", 0.0572, 0.1062, 0.4985], ["S", "4e", 0.1039, 0.2027, 0.7172], ["S", "4e", 0.4107, 0.7304, 0.4538], ["S", "4e", 0.4382, 0.6617, 0.1869], ["S", "4e", 0.4726, 0.5449, 0.4064]], "relaxed_in": "r²SCAN", "starting_structure": "a measured one from the Crystallography Open Database"}, "ground_state": {"method": "r²SCAN", "program": "dft", "energy_above_hull_meV_per_atom": 14, "magnetic_order": "antiferromagnetic", "kind_of_order_is_decided_in_this_method": false}, "notes_on_the_results": {"notes": ["Holes, whose edge lies at a point near k = (0.28, 0.08, −0.17): 3.81 mₑ along a, 1900 normal to the ab plane and 50000 along b, with a harmonic mean of 11.4. Their density-of-states mass, with all bands and valleys, is 7.84 mₑ. At the edge's own wavevector, the next band of its spin lies 0.75 eV lower. Among the states within 0.1 eV of the edge, that vertical distance falls to about 0.53 eV.", "HSE06 puts the valence top near k = (0.35, 0, 0.25), so the holes' masses may differ from these.", "The gap of these bands, 0.63 eV, is well under HSE06's, 1.83, but HSE06 can overstate the gaps of such compounds, so either may be the nearer.", "The remaining notes are on the crystal's structure and ground state.", "The magnetic order is undecided, since the lowest states are too close to rank with confidence."]}, "run_times": {"this_property": ["r²SCAN single point with band energies, 9 runs (50 atoms, 40 k-points, spin-polarised): from 1.8 min (bands at 1 k-point) to 10 min (bands at 194 k-points) on 16 vCPUs, summing to 63 min.", "BoltzTraP2, band interpolation and Boltzmann transport (50 atoms, 14 bands, 691 irreducible k-points): 16 s on 4 vCPUs (AMD EPYC).", "Together these used 17 vCPU-hours."]}}